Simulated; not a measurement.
{"material": "amorphous In₅₂Sn₃₂W₁₆ oxide", "family": "amorphous oxide semiconductors", "design": {"base": "In", "second": "W", "second_percent": 16, "third": "Sn", "third_percent": 32, "fourth": null, "fourth_percent": 0}, "nominal_atomic_percent": {"In": 17.93, "O": 65.52, "Sn": 11.03, "W": 5.52}, "method": "One cell of this glass, which learned potentials quenched from the melt and DFT then relaxed. One cell's values scatter about the glass's. Springs kept the hot anions from pairing. So fast a quench leaves more disorder than a real glass has, and the composition may really crystallise or unmix. VASP then calculated the cells in r²SCAN+rVV10 at one k-point, without spin. A cell counts as relaxed if no force is over 0.15 eV/Å. A learned potential proposes how the ions follow a strain or a field, and directions in which it slides are pinned. That can leave one cell's modulus a fifth too high. The moduli are Voigt's averages, an upper bound. Neighbours are counted within 1.32 times the cation's usual distance to its three nearest anions, and their means are over the cations. The mean bond length averages each kind of bond's median. The formation energy is from the elements' crystals and molecules, whose runs had their own cutoff and k-meshes, with no correction. The electrons' responses are plain r²SCAN's. ε∞ is from our DFT code, by perturbation theory on a 3×3×3 mesh, with the cells as VASP had relaxed them. The ions' part of κ is VASP's, with Born charges from a finite field at one k-point. The spectrum is VASP's, of independent electrons on a 3×3×3 mesh, with the empty bands raised by HSE06's shift. Tauc's line is fitted where α is 30,000 to 200,000 per cm, and no gap is given where it ends well below the cells' lowest transitions. The index is at 633 nm, from our DFT code's ε∞, with that spectrum's dispersion.", "check_against_measurements": {"summary": "Against measurements on dense films and bulk glasses of oxides and oxynitrides, this method's mean error, and its root-mean-square error in a change, were: density 1% low and 5% (45 cases); Young's modulus 18% low and 21% (29 cases); index 1% high and 3% (34 cases); dielectric constant κ 3% low and 37% (76 cases); Tauc gap 13% low and 23% (31 cases, and 1 with no value). Over amorphous materials of all sorts, they were 1% high and 2% for 50 bond lengths, and 1% high and 13% for 53 coordination numbers. No formation energy or thermal conductivity was compared. Those cases had ε∞ from VASP's finite field at one k-point, so the index and κ with our DFT code's ε∞ haven't been compared with measurements.", "properties": {"density": {"bar": "met", "least_change_taken_as_resolved": "12%"}, "Young's modulus": {"bar": "missed, with an error in a change of 21% (23% among films), against a bar of 11% and 64% for predicting no change", "least_change_taken_as_resolved": "26%"}, "refractive index": {"bar": "missed, with an error in a change of 4.1% among films, against a bar of 3.5% and 19% for predicting no change", "least_change_taken_as_resolved": "7%"}, "dielectric constant κ": {"bar": "missed, with an error in a change of 37% (45% among films), against a bar of 15% and 90% for predicting no change", "least_change_taken_as_resolved": "57%"}, "mean bond length": {"bar": "missed, with an error in a change of 2.7% among films, against a bar of 2% and 22% for predicting no change", "least_change_taken_as_resolved": "4%"}, "mean coordination number": {"bar": "missed, with an error in a change of 13% (15% among films), against a bar of 10% and 69% for predicting no change", "least_change_taken_as_resolved": "17%"}}}, "atoms_in_the_cell": {"In": 18, "O": 64, "Sn": 11, "W": 5}, "density_g_per_cm3": 7.064, "youngs_modulus_gpa": 118.476, "mean_coordination": 5.912, "mean_bond_length_angstrom": 2.104, "formation_energy_ev_per_atom": -1.855, "static_dielectric_constant": 18.32, "refractive_index": 2.194, "tauc_gap_ev": 2.78, "bulk_modulus_gpa": 98.491, "shear_modulus_gpa": 45.585, "electronic_dielectric_constant": 4.554, "hse06_gap_between_levels_at_gamma_ev": 2.402, "failures": [], "structure_from_the_learned_potential": {"cubic_cell_side_angstrom": 10.767, "positions_angstrom": {"In": [[5.877, 7.092, 0.167], [2.519, 8.365, 0.17], [4.05, 7.755, 3.083], [8.625, 10.477, 4.968], [0.391, 9.149, 2.886], [4.95, 4.925, 2.351], [5.93, 4.686, 5.936], [3.715, 10.58, 4.321], [2.732, 1.85, 1.763], [4.998, 10.411, 0.332], [10.44, 3.303, 10.581], [1.574, 7.581, 5.323], [3.042, 4.676, 5.57], [6.861, 3.13, 10.557], [9.302, 1.417, 2.336], [7.699, 8.569, 2.084], [10.566, 8.297, 8.05], [8.619, 7.056, 5.172]], "O": [[8.716, 6.762, 1.312], [2.448, 4.342, 8.711], [1.373, 3.396, 5.93], [1.281, 0.609, 6.492], [10.294, 5.569, 9.054], [2.291, 9.02, 3.815], [8.497, 3.91, 9.504], [10.533, 1.393, 0.682], [3.829, 8.279, 7.607], [7.053, 2.871, 5.896], [6.556, 1.381, 0.931], [8.915, 0.429, 9.284], [6.87, 3.318, 3.004], [0.57, 5.021, 0.574], [4.669, 4.552, 4.33], [4.967, 3.477, 9.667], [4.383, 5.807, 7.049], [9.811, 8.449, 10.008], [7.585, 0.785, 3.341], [3.842, 1.394, 10.766], [1.969, 2.887, 0.018], [8.801, 3.286, 1.259], [10.445, 7.972, 4.604], [10.209, 5.289, 2.817], [4.108, 0.036, 6.444], [1.618, 6.029, 6.963], [10.416, 0.18, 3.911], [7.013, 0.074, 6.3], [1.654, 3.574, 2.543], [0.124, 2.676, 8.606], [9.028, 7.048, 7.304], [3.516, 6.888, 4.93], [4.156, 8.665, 1.278], [4.6, 0.365, 2.348], [9.55, 4.558, 6.787], [9.369, 9.862, 1.684], [5.083, 9.007, 4.526], [0.915, 7.308, 1.668], [0.721, 10.412, 8.988], [5.246, 1.435, 4.457], [6.301, 1.1, 8.459], [6.556, 4.916, 0.91], [5.957, 6.907, 2.369], [10.041, 2.795, 3.859], [6.851, 9.065, 8.529], [4.56, 2.904, 2.1], [2.972, 1.508, 8.313], [9.252, 9.979, 7.102], [7.953, 8.726, 4.096], [7.585, 6.589, 9.64], [3.079, 5.925, 2.139], [8.123, 5.129, 4.332], [9.605, 1.659, 6.112], [1.409, 8.847, 6.967], [6.99, 4.872, 7.689], [6.605, 6.753, 5.789], [1.428, 7.336, 9.485], [1.299, 9.894, 1.055], [4.036, 6.662, 10.154], [4.459, 3.207, 6.721], [6.641, 9.069, 0.405], [1.457, 5.634, 4.292], [3.494, 9.791, 9.651], [2.284, 1.244, 3.711]], "Sn": [[8.252, 4.969, 2.241], [2.759, 10.171, 7.83], [10.414, 10.29, 10.743], [0.741, 1.704, 4.881], [5.491, 1.57, 6.484], [3.08, 6.428, 8.446], [4.944, 7.72, 6.083], [0.639, 4.361, 7.593], [10.516, 0.889, 7.753], [10.476, 6.749, 0.112], [8.832, 3.429, 5.316]], "W": [[1.249, 5.295, 2.515], [3.316, 2.746, 9.52], [5.97, 1.753, 2.765], [8.385, 5.561, 8.461], [7.555, 10.556, 8.109]]}}, "structure_relaxed_by_dft": {"cubic_cell_side_angstrom": 10.771, "positions_angstrom": {"In": [[5.898, 7.108, 0.142], [2.52, 8.362, 0.19], [4.084, 7.781, 3.085], [8.628, 10.485, 4.974], [0.383, 9.162, 2.892], [4.952, 4.928, 2.351], [5.914, 4.68, 5.939], [3.711, 10.593, 4.325], [2.714, 1.849, 1.746], [4.999, 10.437, 0.31], [10.472, 3.309, 10.579], [1.59, 7.608, 5.32], [3.031, 4.698, 5.563], [6.879, 3.141, 10.591], [9.283, 1.434, 2.329], [7.679, 8.587, 2.083], [10.575, 8.273, 8.049], [8.621, 7.07, 5.179]], "O": [[8.734, 6.772, 1.333], [2.441, 4.344, 8.704], [1.363, 3.408, 5.913], [1.27, 0.631, 6.499], [10.308, 5.548, 9.067], [2.299, 9.036, 3.805], [8.497, 3.866, 9.471], [10.528, 1.402, 0.682], [3.801, 8.276, 7.6], [7.044, 2.879, 5.938], [6.591, 1.388, 0.954], [8.89, 0.371, 9.311], [6.881, 3.333, 3.004], [0.596, 5.03, 0.574], [4.662, 4.547, 4.327], [5.0, 3.437, 9.645], [4.372, 5.801, 7.049], [9.833, 8.45, 10.015], [7.591, 0.805, 3.373], [3.844, 1.408, 0.015], [1.969, 2.886, 10.768], [8.823, 3.319, 1.25], [10.452, 7.979, 4.61], [10.225, 5.29, 2.829], [4.087, 0.028, 6.451], [1.597, 6.044, 6.963], [10.421, 0.19, 3.905], [7.038, 0.108, 6.333], [1.674, 3.593, 2.542], [0.118, 2.666, 8.597], [9.038, 7.027, 7.311], [3.541, 6.914, 4.935], [4.178, 8.685, 1.27], [4.64, 0.351, 2.358], [9.544, 4.541, 6.795], [9.359, 9.872, 1.681], [5.099, 9.034, 4.54], [0.915, 7.318, 1.672], [0.71, 10.426, 8.99], [5.243, 1.436, 4.478], [6.236, 0.971, 8.498], [6.559, 4.926, 0.92], [5.988, 6.938, 2.359], [10.033, 2.8, 3.86], [6.83, 8.942, 8.419], [4.557, 2.897, 2.114], [2.979, 1.493, 8.328], [9.24, 9.964, 7.109], [7.964, 8.738, 4.093], [7.631, 6.566, 9.68], [3.096, 5.953, 2.129], [8.139, 5.133, 4.34], [9.597, 1.659, 6.112], [1.394, 8.871, 6.959], [6.966, 4.932, 7.684], [6.6, 6.75, 5.751], [1.436, 7.333, 9.487], [1.299, 9.911, 1.059], [4.057, 6.648, 10.147], [4.446, 3.195, 6.738], [6.659, 9.1, 0.362], [1.482, 5.673, 4.287], [3.474, 9.785, 9.658], [2.285, 1.258, 3.703]], "Sn": [[8.26, 4.981, 2.258], [2.738, 10.176, 7.841], [10.414, 10.299, 10.75], [0.737, 1.71, 4.876], [5.48, 1.553, 6.513], [3.077, 6.436, 8.448], [4.964, 7.745, 6.099], [0.635, 4.359, 7.588], [10.494, 0.882, 7.752], [10.474, 6.748, 0.116], [8.815, 3.42, 5.32]], "W": [[1.257, 5.317, 2.513], [3.324, 2.765, 9.501], [5.966, 1.756, 2.783], [8.396, 5.535, 8.468], [7.536, 10.48, 8.143]]}}, "run_times": ["r²SCAN response to a field in our DFT code, 4 runs (98 to 102 atoms): 33 to 45 s each on one H100."]}